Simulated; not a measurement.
{"series": "Core levels after adsorption of InMe3 on Ru(0001)", "what_changes": "how the surface is ended", "about": "These values are gathered from the members' own records, and the series may have further members that aren't given here. A pair of members is compared in the methods that have both. The methods disagree on it if two put it in opposite orders, each by more than any stated margin, and it's otherwise too close to tell if one is within that margin. Signs are counted likewise. A percentage is null where the mean size is within the margin. Agreement between methods doesn't show that they're right.", "quantities": [{"quantity": "In 3d5/2 binding energy from the Fermi level, in eV", "methods_and_checks": ["Plane-wave PAW DFT in VASP 6.6.1, as the difference of total energies with and without a core hole, corrected on a surface for the hole's periodic images. Each functional takes the same structure, which r²SCAN+rVV10 in our DFT code relaxed, mostly from a learned potential's proposal. Each element's binding energies are tied to one measured line, so the functionals' agreement on their size shows little, and it's their changes between members that test them. The runs have a frozen core, and on our test molecules r²SCAN's 2p shifts of Al, Si, P and S were on average 6 to 7% larger than all-electron PySCF's, by up to 0.6 eV, and some metals' were off by as large a share or more. A small shift whose initial- and final-state parts nearly cancel can be off by a larger one. A member with unlike atoms of an element gives the sort that its note names. Unless the quantity names an element, that atom can be of another element from one member to the next, as the one that binds comes first. Outside metals each face has its own zero, its vacuum level, so a change of binding energy between faces includes that of their potentials, and spectra wouldn't show it as it stands. Members can differ in their site and coverage, and their own records have the known errors."], "members": [{"member": "Ru(0001), with a full layer of H in fcc hollows", "note": "3d5/2 of In in InMe3 (which has no bond to the surface), bonded to 3 C; its own record has a doubt; its sort is unchecked against measurements", "r²SCAN": 443.48, "RPBE": 443.47, "PBEsol": 443.44}, {"member": "Ru(0001), with a quarter layer of O in hcp hollows (2×2)", "note": "3d5/2 of In in InMe3, bonded to 3 C, and to 3 Ru of the surface; its sort is unchecked against measurements", "r²SCAN": 443.03, "RPBE": 443.06, "PBEsol": 443.05}], "agreement": {"margin": 0.1, "all methods": {"on_each_member's_sign": {"agree": 2, "disagree": 0}, "on_each_pair's_order": {"agree": 1, "disagree": 0}}, "RPBE against r²SCAN": {"on_each_member's_sign": {"agree": 2, "disagree": 0}, "on_each_pair's_order": {"agree": 1, "disagree": 0}, "mean_difference": 0.01, "mean_absolute_difference_as_percent_of_the_mean_size": 0.0, "mean_absolute_difference_in_changes_between_members_as_percent_of_their_mean_size": 8.9}, "PBEsol against r²SCAN": {"on_each_member's_sign": {"agree": 2, "disagree": 0}, "on_each_pair's_order": {"agree": 1, "disagree": 0}, "mean_difference": -0.01, "mean_absolute_difference_as_percent_of_the_mean_size": 0.0, "mean_absolute_difference_in_changes_between_members_as_percent_of_their_mean_size": 13.3}}}, {"quantity": "shift from free InMe3's In bonded to 3 C, in eV", "methods_and_checks": ["Plane-wave PAW DFT in VASP 6.6.1, as the difference of total energies with and without a core hole, corrected on a surface for the hole's periodic images. Each functional takes the same structure, which r²SCAN+rVV10 in our DFT code relaxed, mostly from a learned potential's proposal. Each element's binding energies are tied to one measured line, so the functionals' agreement on their size shows little, and it's their changes between members that test them. The runs have a frozen core, and on our test molecules r²SCAN's 2p shifts of Al, Si, P and S were on average 6 to 7% larger than all-electron PySCF's, by up to 0.6 eV, and some metals' were off by as large a share or more. A small shift whose initial- and final-state parts nearly cancel can be off by a larger one. A member with unlike atoms of an element gives the sort that its note names. Unless the quantity names an element, that atom can be of another element from one member to the next, as the one that binds comes first. Outside metals each face has its own zero, its vacuum level, so a change of binding energy between faces includes that of their potentials, and spectra wouldn't show it as it stands. Members can differ in their site and coverage, and their own records have the known errors."], "members": [{"member": "Ru(0001), with a full layer of H in fcc hollows", "note": "3d5/2 of In in InMe3 (which has no bond to the surface), bonded to 3 C; counted from free InMe3's In bonded to 3 C; its own record has a doubt; its sort is unchecked against measurements", "r²SCAN": -2.01, "RPBE": -2.09, "PBEsol": -2.03}, {"member": "Ru(0001), with a quarter layer of O in hcp hollows (2×2)", "note": "3d5/2 of In in InMe3, bonded to 3 C, and to 3 Ru of the surface; counted from free InMe3's In bonded to 3 C; its sort is unchecked against measurements", "r²SCAN": -2.25, "RPBE": -2.31, "PBEsol": -2.15}], "agreement": {"margin": 0.1, "all methods": {"on_each_member's_sign": {"agree": 2, "disagree": 0}, "on_each_pair's_order": {"agree": 1, "disagree": 0}}, "RPBE against r²SCAN": {"on_each_member's_sign": {"agree": 2, "disagree": 0}, "on_each_pair's_order": {"agree": 1, "disagree": 0}, "mean_difference": -0.07, "mean_absolute_difference_as_percent_of_the_mean_size": 3.3, "mean_absolute_difference_in_changes_between_members_as_percent_of_their_mean_size": 8.3}, "PBEsol against r²SCAN": {"on_each_member's_sign": {"agree": 2, "disagree": 0}, "on_each_pair's_order": {"agree": 1, "disagree": 0}, "mean_difference": 0.04, "mean_absolute_difference_as_percent_of_the_mean_size": 2.8, "mean_absolute_difference_in_changes_between_members_as_percent_of_their_mean_size": 50.0}}}, {"quantity": "C 1s binding energy from the Fermi level, in eV", "methods_and_checks": ["Plane-wave PAW DFT in VASP 6.6.1, as the difference of total energies with and without a core hole, corrected on a surface for the hole's periodic images. Each functional takes the same structure, which r²SCAN+rVV10 in our DFT code relaxed, mostly from a learned potential's proposal. Each element's binding energies are tied to one measured line, so the functionals' agreement on their size shows little, and it's their changes between members that test them. The runs have a frozen core, and on our test molecules r²SCAN's 2p shifts of Al, Si, P and S were on average 6 to 7% larger than all-electron PySCF's, by up to 0.6 eV, and some metals' were off by as large a share or more. A small shift whose initial- and final-state parts nearly cancel can be off by a larger one. A member with unlike atoms of an element gives the sort that its note names. Unless the quantity names an element, that atom can be of another element from one member to the next, as the one that binds comes first. Outside metals each face has its own zero, its vacuum level, so a change of binding energy between faces includes that of their potentials, and spectra wouldn't show it as it stands. Members can differ in their site and coverage, and their own records have the known errors."], "members": [{"member": "Ru(0001), with a full layer of H in fcc hollows", "note": "1s of C in InMe3 (which has no bond to the surface), bonded to 3 H and In; its sort is unchecked against measurements", "r²SCAN": 282.65, "RPBE": 282.74, "PBEsol": 282.76}, {"member": "Ru(0001), with a quarter layer of O in hcp hollows (2×2)", "note": "1s of C in InMe3, bonded to 3 H and In; its sort is unchecked against measurements", "r²SCAN": 282.54, "RPBE": 282.61, "PBEsol": 282.63}], "agreement": {"margin": 0.1, "all methods": {"on_each_member's_sign": {"agree": 2, "disagree": 0}, "on_each_pair's_order": {"agree": 1, "disagree": 0}}, "RPBE against r²SCAN": {"on_each_member's_sign": {"agree": 2, "disagree": 0}, "on_each_pair's_order": {"agree": 1, "disagree": 0}, "mean_difference": 0.08, "mean_absolute_difference_as_percent_of_the_mean_size": 0.0, "mean_absolute_difference_in_changes_between_members_as_percent_of_their_mean_size": 18.2}, "PBEsol against r²SCAN": {"on_each_member's_sign": {"agree": 2, "disagree": 0}, "on_each_pair's_order": {"agree": 1, "disagree": 0}, "mean_difference": 0.1, "mean_absolute_difference_as_percent_of_the_mean_size": 0.0, "mean_absolute_difference_in_changes_between_members_as_percent_of_their_mean_size": 18.2}}}, {"quantity": "shift from free InMe3's C bonded to 3 H and In, in eV", "methods_and_checks": ["Plane-wave PAW DFT in VASP 6.6.1, as the difference of total energies with and without a core hole, corrected on a surface for the hole's periodic images. Each functional takes the same structure, which r²SCAN+rVV10 in our DFT code relaxed, mostly from a learned potential's proposal. Each element's binding energies are tied to one measured line, so the functionals' agreement on their size shows little, and it's their changes between members that test them. The runs have a frozen core, and on our test molecules r²SCAN's 2p shifts of Al, Si, P and S were on average 6 to 7% larger than all-electron PySCF's, by up to 0.6 eV, and some metals' were off by as large a share or more. A small shift whose initial- and final-state parts nearly cancel can be off by a larger one. A member with unlike atoms of an element gives the sort that its note names. Unless the quantity names an element, that atom can be of another element from one member to the next, as the one that binds comes first. Outside metals each face has its own zero, its vacuum level, so a change of binding energy between faces includes that of their potentials, and spectra wouldn't show it as it stands. Members can differ in their site and coverage, and their own records have the known errors."], "members": [{"member": "Ru(0001), with a full layer of H in fcc hollows", "note": "1s of C in InMe3 (which has no bond to the surface), bonded to 3 H and In; counted from free InMe3's C bonded to 3 H and In; its sort is unchecked against measurements", "r²SCAN": -1.7, "RPBE": -1.75, "PBEsol": -1.69}, {"member": "Ru(0001), with a quarter layer of O in hcp hollows (2×2)", "note": "1s of C in InMe3, bonded to 3 H and In; counted from free InMe3's C bonded to 3 H and In; its sort is unchecked against measurements", "r²SCAN": -1.6, "RPBE": -1.7, "PBEsol": -1.54}], "agreement": {"margin": 0.1, "all methods": {"on_each_member's_sign": {"agree": 2, "disagree": 0}, "on_each_pair's_order": {"agree": 0, "disagree": 0, "too_close_to_tell": 1}}, "RPBE against r²SCAN": {"on_each_member's_sign": {"agree": 2, "disagree": 0}, "on_each_pair's_order": {"agree": 0, "disagree": 0, "too_close_to_tell": 1}, "mean_difference": -0.075, "mean_absolute_difference_as_percent_of_the_mean_size": 4.5, "mean_absolute_difference_in_changes_between_members_as_percent_of_their_mean_size": null}, "PBEsol against r²SCAN": {"on_each_member's_sign": {"agree": 2, "disagree": 0}, "on_each_pair's_order": {"agree": 0, "disagree": 0, "too_close_to_tell": 1}, "mean_difference": 0.035, "mean_absolute_difference_as_percent_of_the_mean_size": 2.1, "mean_absolute_difference_in_changes_between_members_as_percent_of_their_mean_size": null}}}]}